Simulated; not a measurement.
{"formula": "Tl(HF)2(AsF6)", "space_group": "C2/m", "property": "band gap", "method": {"name": "HSE06, without phonons or spin–orbit coupling, but for the values that name the coupling", "program": "dft"}, "notes": ["HSE06's band edges were sought on its k-mesh, at points where the ground state's bands lie at or near their edges, and where its own levels pointed to a narrower gap. So a place that symmetry doesn't fix is usually taken from those bands, and is only rough.", "The change that spin–orbit coupling makes to the gap is from HSE06 made self-consistent with it.", "In our tests on five halides of Tl or Pb, HSE06's gap with the coupling was 0.4 to 1.0 eV narrower than the measured one.", "Coordinates of k are in the reciprocal axes of the conventional cell."], "structure": {"cell": {"a": 8.645, "b": 5.345, "c": 7.758, "beta": 102.53}, "sites": [["Tl", "2a", 0, 0, 0], ["As", "2c", 0, 0, 0.5], ["H", "4i", 0.2945, 0, 0.7612], ["F", "4i", 0.2077, 0, 0.5524], ["F", "4i", 0.3205, 0, 0.8867], ["F", "8j", 0.0003, 0.2276, 0.3405]], "relaxed_in": "r²SCAN", "starting_structure": "a calculated one from the Alexandria database"}, "values": {"band_gap_eV": 6.31, "gap_type": "indirect", "valence_top_at": "near k = (0, 0.6, 0.5)", "conduction_bottom_at": "zone-boundary point k = (0, 0, 0.5)", "least_direct_gap_eV": 6.78, "least_direct_gap_at": "zone-boundary point k = (0, 0, 0.5)", "band_gap_with_spin_orbit_eV": 6.24, "least_direct_gap_with_spin_orbit_eV": 6.72}, "ground_state": {"method": "r²SCAN", "program": "dft", "energy_above_hull_meV_per_atom": 28, "band_gap_eV": 5.46, "band_gap_with_spin_orbit_eV": 5.4, "magnetic_order": "none"}, "notes_on_the_results": {"on_the_method": {"known_error": "In our tests on 19 halides to which it gave over 6 eV, HSE06 was 2 eV narrower than the measured gap on average."}}, "run_times": {"this_property": ["HSE06 single point with band energies, 2 runs (12 atoms): 9 s (24 k-points, bands at 1 k-point) and 13 s (30 k-points, bands at 5 k-points) on 16 vCPUs (Intel Xeon).", "HSE06+SOC single point with band energies (12 atoms, 24 k-points, bands at 1 k-point): 61 s on 16 vCPUs (Intel Xeon).", "Together these used 22 vCPU-minutes."]}}